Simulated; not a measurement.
{"formula": "LaPr2SmO4Se3", "space_group": "Amm2", "property": "relaxed structure and formation energy", "method": {"name": "r²SCAN", "program": "our DFT code", "known_error": "On compounds of trivalent lanthanides with 4f in the core in our tests, it missed measured volumes by 1.5% and five formation enthalpies by 0.1 eV per atom on average. Its competing phases and elements may have used any of our builds. Put on one zero, their energies agreed within 0.13 meV per atom in nine of ten, but about one magnetic run in fifty ended in another state."}, "notes": ["A learned potential took the relaxation's first steps, and DFT finished it. No distortion of lower symmetry was looked for, except any that an order of spins or orbitals brings, so the crystal may be unstable against one.", "The hull is built from a list of measured and predicted phases of these elements, in the same method. Most of those were relaxed by a learned potential and then loosely by DFT, which in a few left the potential's cell as it was.", "A label such as O1 counts that element's sites, in the structure's order.", "Our list of phases has no other structure of this formula, so none was compared.", "Pr and Sm are calculated as trivalent, with their 4f electrons held in the core, so those moments and levels are left out. Their PAW files are pslibrary's, regenerated with an added f projector that was set by agreement with VASP.", "The gap in r²SCAN is typically 20 to 30% too narrow, by our tests."], "values": {"formation_energy_eV_per_atom": -3.047, "energy_above_hull_meV_per_atom": 0, "band_gap_eV": 1.77, "gap_is_direct": true, "least_direct_gap_eV": 1.77, "density_g_per_cm3": 6.46, "volume_Å3_per_atom": 20.37, "magnetic_order_without_4f_moments": "none", "dimensions_of_bonding": 3, "is_polar": true, "nearest_neighbours_Å": {"Sm–O": 2.31, "La–O": 2.32, "Pr–O": 2.38, "Se–Se": 2.48}, "neighbours": {"La": "4 O (2 at 2.32 and 2 at 2.41 Å) and 2 Se at 3.22 Å [5 more Se at 4.03 to 4.05 Å]", "Pr": "4 O (2 at 2.38, 1 at 2.40 and 1 at 2.41 Å) and 4 Se (2 at 3.20 and 2 at 3.28 Å)", "Sm": "4 O (2 at 2.31 and 2 at 2.35 Å) and 4 Se at 3.17 Å", "O1": "2 La at 2.32 Å and 2 Pr at 2.40 Å", "O2": "2 Sm at 2.35 Å and 2 Pr at 2.41 Å", "O3": "1 Sm at 2.31 Å, 2 Pr at 2.38 Å and 1 La at 2.41 Å", "Se1": "2 Se at 3.08 Å, 2 La at 3.22 Å and 4 Pr at 3.28 Å", "Se2": "2 Se at 2.48 and 3.08 Å, 2 Sm at 3.17 Å and 2 Pr at 3.20 Å"}, "shortest_distances_of_other_pairs_Å": {"Pr–Sm": 3.69, "La–Pr": 3.75}, "lowest_mixture_of_other_formulas": [{"formula": "Pr4O4Se3", "space_group": "Amm2", "share_of_atoms": 0.5, "formation_energy_eV_per_atom": -2.986, "structure_is_from": "the Materials Project"}, {"formula": "La4O4Se3", "space_group": "Amm2", "share_of_atoms": 0.25, "formation_energy_eV_per_atom": -3.128, "structure_is_from": "the Materials Project"}, {"formula": "Sm4O4Se3", "space_group": "Amm2", "share_of_atoms": 0.25, "formation_energy_eV_per_atom": -3.076, "structure_is_from": "the Materials Project"}], "energy_above_that_mixture_meV_per_atom": -3}, "structure": {"cell": {"a": 8.487, "b": 4.038, "c": 13.077}, "sites": [["La", "2a", 0, 0, 0], ["Pr", "4c", 0.2385, 0, 0.3142], ["Sm", "2b", 0.5, 0, 0.9785], ["O", "2a", 0, 0, 0.4122], ["O", "2b", 0.5, 0, 0.386], ["O", "4c", 0.2488, 0, 0.9108], ["Se", "2a", 0, 0, 0.6915], ["Se", "4c", 0.3541, 0, 0.6392]], "relaxed_in": "r²SCAN", "before_relaxation": {"source": "a calculated one from the Open Quantum Materials Database", "space_group": "Amm2", "cell": {"a": 8.458, "b": 4.026, "c": 13.03}, "sites": [["La", "2a", 0, 0, 0], ["Pr", "4c", 0.2392, 0, 0.3142], ["Sm", "2b", 0.5, 0, 0.9804], ["O", "2a", 0, 0, 0.4113], ["O", "2b", 0.5, 0, 0.3863], ["O", "4c", 0.2481, 0, 0.9109], ["Se", "2a", 0, 0, 0.6898], ["Se", "4c", 0.3514, 0, 0.6399]]}}, "notes_on_the_results": {"notes": ["Through its 4 O and 2 Se, La shares edges with 2 La and 6 Pr, and corners with 4 Pr and 2 Sm. Through its 4 O and 4 Se, Pr shares faces with 3 Pr, edges with 3 La and 3 Sm, and corners with 2 La, 3 Pr and 2 Sm. Through its 4 O and 4 Se, Sm shares faces with 2 Sm, edges with 6 Pr, and corners with 2 La and 4 Pr.", "The formation energy is relative to double hcp La, double hcp Pr, rhombohedral Sm, O₂ molecules and trigonal Se.", "Holding 4f in the core leaves false steps in formation energy from one lanthanide to the next. In our tests against measurement, and relative to La₂O₃, the sesquioxides in plain r²SCAN are bound too weakly by 0.4 eV for each Pr, 0.25 for Nd and 0.1 for Sm, and too strongly by up to 0.1 for Tb to Er and 0.2 for Tm. Gd's and Lu's, with 4f in the valence, are 0.15 and 0.2 too weak on that scale. The steps are smaller in alloys. The energy above the hull mostly cancels these steps. A frozen 4f shell overstates the lanthanides' contraction. In our r²SCAN tests against measured cells, insulators' volumes were typically 2% too large with Pr or Nd and 1 to 2% too small with Dy to Tm, against 0.5% too large with Y, La or Lu. Pr's filled 4f level can really lie above the anions' bands, and narrow the gap greatly. Pr₂O₃'s measured optical gap is 3.9 eV (quoted by Boust et al., arXiv:2110.00400), while in our test HSE06 gave 5.3 with Pr's 4f shell frozen. Sm's empty 4f level may really lie below the conduction band, and narrow the gap.", "No moments survive from a start with parallel spins.", "The band gap is direct, at the zone-boundary point k = (0.5, 0, 0). Here k is in the reciprocal axes of the conventional cell."]}, "run_times": {"relaxation_and_ground_state": ["The learned potential PET-OMat, first guess at the structure, which DFT may not use (11 atoms): 8 s on 4 vCPUs (AMD EPYC).", "Our DFT code, r²SCAN single point, 2 runs (11 atoms): 23 s (48 k-points, spin-polarised) and 30 s (162 k-points) on 4 vCPUs (Intel Xeon).", "Our DFT code, r²SCAN relaxation (11 atoms, 48 k-points, 6 steps): 29 s on 4 vCPUs (Intel Xeon).", "Our DFT code, r²SCAN single point with band energies, 2 runs (11 atoms, 48 k-points): 29 s (bands at 14 k-points) and 52 s (bands at 72 k-points) on 4 vCPUs (Intel Xeon).", "Together these used 11 vCPU-minutes."]}}